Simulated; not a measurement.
{"material": "amorphous B₀.₉P₀.₁O₁.₆ on Ge₇Sn", "family": "amorphous insulators on silicon, germanium and other cubic channels", "design": {"channel": "Ge7Sn", "host": "B", "guest": "P", "share": 0.1, "nitrogen": 0}, "what": "one periodic stack of amorphous B₀.₉P₀.₁O₁.₆ and Ge₇Sn(001), with two interfaces", "formula": "Sn12B56Ge76O115P6", "method": "A stack is periodic, with two abrupt interfaces on Ge₇Sn(001), and has no native oxide, interlayer, hydrogen or fixed charge. The insulator has just enough extra anions to take the electrons of the faces' cut bonds. The channel is an unstrained, ordered cell of eight atoms, and not a random alloy. The insulator was melted and quenched between the faces by the learned potential PET-MAD, with every mass set to 25 u, under restraints that keep the channel whole, its back bonds free of anions, the anions apart and the film unpolarised. Then r²SCAN relaxed it for up to about eight steps at one k-point, with the channel's inner planes held, and lined up the two sides by the potentials at their atoms. The insulator's edges are medians over 5 cells of the glass alone, which PET-MAD quenched and r²SCAN relaxed. They are from PBE0 with 1/ε∞ of exact exchange, in one snapshot of PET-MAD's zero-point and 300 K vibrations. The channel's edges are HSE06's at r²SCAN's lattice, with the valence edge raised as spin–orbit coupling raises r²SCAN's. The code is our DFT code, but for the channel's lattice and spin–orbit shift and the glass's ε∞, which are VASP's.", "check_against_measurements": {"summary": "This method failed its check, against internal photoemission from one group on 12 channels and photoemission from seven groups on silicon. Between channels, a change in the insulator's conduction edge over the channel's valence edge was 0.68 eV off (root mean square), where 0.5 was allowed and predicting no change gives 0.70. A change of insulator was 0.69 eV off for electrons, against 0.64, and 0.87 for holes, against 0.92. Without silica, both were about twice as far off as predicting no change. Against internal photoemission, the conduction edges of insulators other than silica lay 0.5 eV too low on silicon, on average, and 0.5 eV too high on germanium. Barriers for holes were 0.7 eV too high on average, and Al₂O₃'s and HfO₂'s on silicon 0.9 to 2.3 eV too high. Nine of the alloy channels weren't compared, SiGe among them. The channel's gap, which the barrier for electrons subtracts, is unchecked, as are the density, the permittivity and the bonds.", "properties": {}}, "caveats": ["The potential feels no long-range field, and it sets where the ions near the interface end up, and so the interface's dipole. Melting eight pairs again in r²SCAN moved their mean barriers by up to 0.7 eV, and the standard errors leave that out.", "A stack has a gap if r²SCAN gives it over 0.3 eV at its one k-point. The others are averaged in, and the mean is unsound if they are the majority.", "By our own rule, a cell is partly crystallised if its cations' strongest Bragg peak is over half a perfect crystal's. Glassy ones have 0.15 to 0.4 of it, and some lie between.", "The hybrid's gaps of these glasses can miss those of real films by about 2 eV either way. Silica's is 9.9 eV against a measured 8.9 (Afanas'ev and Stesmans, 2000)."], "caution": "Some of these results are doubtful; see the notes after them.", "this_stack": {"electron_barrier_ev": 4.48, "hole_barrier_ev": 6.013, "r2scan_gap_at_one_k_point_ev": 0.72}, "mean_of_all_stacks": {"electron_barrier_ev": 4.741, "hole_barrier_ev": 5.752, "percent_with_a_gap": 70.0}, "partly_crystallised": false, "strongest_bragg_peak_of_the_cations": 0.122, "mean_atom_of_the_channel_faces": {"bonds_to_insulator_anions": 2.0, "bonds_to_insulator_cations": 0.0, "bonds_along_the_face": 0.0, "share_with_under_four_bonds": 0.0}, "largest_force_left_ev_angstrom": 0.078, "quench_ps": 14.1, "structure_from_learned_potential": {"lattice_angstrom": [[11.592, 0.0, 0.0], [0.0, 11.592, 0.0], [0.0, 0.0, 35.624]], "sites_fractional": [["Ge", 0.0495, 0.0141, 0.4011], ["Ge", 0.2278, 0.2326, 0.4117], ["Ge", 0.0213, 0.4996, 0.3977], ["Ge", 0.2164, 0.7036, 0.4028], ["Ge", 0.5215, 0.9888, 0.4038], ["Ge", 0.8097, 0.3084, 0.4073], ["Ge", 0.5652, 0.4957, 0.4129], ["Ge", 0.7501, 0.7218, 0.416], ["Ge", 0.1392, 0.3664, 0.3639], ["Sn", 0.379, 0.1258, 0.3702], ["Ge", 0.1425, 0.8679, 0.3633], ["Sn", 0.3927, 0.5987, 0.3731], ["Ge", 0.6525, 0.3772, 0.3638], ["Sn", 0.8771, 0.1216, 0.3703], ["Ge", 0.6397, 0.8554, 0.3686], ["Sn", 0.8826, 0.6347, 0.3641], ["Ge", 0.003, 0.251, 0.3255], ["Ge", 0.2562, 0.0006, 0.3246], ["Ge", 0.0093, 0.7629, 0.3232], ["Ge", 0.255, 0.4958, 0.3255], ["Ge", 0.5092, 0.2565, 0.3275], ["Ge", 0.7456, 0.9936, 0.3271], ["Ge", 0.5031, 0.7456, 0.3284], ["Ge", 0.7538, 0.5054, 0.3225], ["Ge", 0.125, 0.125, 0.2861], ["Ge", 0.375, 0.375, 0.2861], ["Ge", 0.125, 0.625, 0.2861], ["Ge", 0.375, 0.875, 0.2861], ["Ge", 0.625, 0.125, 0.2861], ["Ge", 0.875, 0.375, 0.2861], ["Ge", 0.625, 0.625, 0.2861], ["Ge", 0.875, 0.875, 0.2861], ["Ge", 0.0041, 0.9959, 0.2467], ["Ge", 0.2459, 0.2541, 0.2467], ["Ge", 0.0041, 0.4959, 0.2467], ["Ge", 0.2459, 0.7541, 0.2467], ["Ge", 0.5041, 0.9959, 0.2467], ["Ge", 0.7459, 0.2541, 0.2467], ["Ge", 0.5041, 0.4959, 0.2467], ["Ge", 0.7459, 0.7541, 0.2467], ["Ge", 0.125, 0.375, 0.2047], ["Sn", 0.375, 0.125, 0.2047], ["Ge", 0.125, 0.875, 0.2047], ["Sn", 0.375, 0.625, 0.2047], ["Ge", 0.625, 0.375, 0.2047], ["Sn", 0.875, 0.125, 0.2047], ["Ge", 0.625, 0.875, 0.2047], ["Sn", 0.875, 0.625, 0.2047], ["Ge", 0.0041, 0.2541, 0.1627], ["Ge", 0.2459, 0.9959, 0.1627], ["Ge", 0.0041, 0.7541, 0.1627], ["Ge", 0.2459, 0.4959, 0.1627], ["Ge", 0.5041, 0.2541, 0.1627], ["Ge", 0.7459, 0.9959, 0.1627], ["Ge", 0.5041, 0.7541, 0.1627], ["Ge", 0.7459, 0.4959, 0.1627], ["Ge", 0.125, 0.125, 0.1234], ["Ge", 0.375, 0.375, 0.1234], ["Ge", 0.125, 0.625, 0.1234], ["Ge", 0.375, 0.875, 0.1234], ["Ge", 0.625, 0.125, 0.1234], ["Ge", 0.875, 0.375, 0.1234], ["Ge", 0.625, 0.625, 0.1234], ["Ge", 0.875, 0.875, 0.1234], ["Ge", 0.0067, 0.9935, 0.0815], ["Ge", 0.2392, 0.2598, 0.0811], ["Ge", 0.9937, 0.5064, 0.0834], ["Ge", 0.2526, 0.7482, 0.0843], ["Ge", 0.485, 0.0162, 0.0831], ["Ge", 0.7553, 0.2481, 0.0834], ["Ge", 0.5101, 0.4889, 0.0833], ["Ge", 0.7407, 0.7631, 0.0817], ["Ge", 0.1143, 0.3878, 0.0418], ["Sn", 0.3559, 0.1438, 0.0306], ["Ge", 0.1333, 0.8675, 0.0422], ["Sn", 0.3834, 0.6187, 0.0418], ["Ge", 0.6361, 0.3705, 0.042], ["Sn", 0.8867, 0.1292, 0.0373], ["Ge", 0.6156, 0.8991, 0.0446], ["Sn", 0.8703, 0.636, 0.0377], ["Ge", 0.9878, 0.2907, 0.9943], ["Ge", 0.2692, 0.9613, 0.9975], ["Ge", 0.0376, 0.7318, 0.9984], ["Ge", 0.2242, 0.5208, 0.0005], ["Ge", 0.5299, 0.2434, 0.9981], ["Ge", 0.7161, 0.0339, 0.0006], ["Ge", 0.492, 0.778, 0.0054], ["Ge", 0.7649, 0.4762, 0.998], ["B", 0.1522, 0.4584, 0.7423], ["O", 0.3327, 0.3108, 0.7794], ["O", 0.2871, 0.2587, 0.457], ["O", 0.6155, 0.7853, 0.5725], ["B", 0.6989, 0.5639, 0.9224], ["B", 0.3592, 0.901, 0.8621], ["O", 0.1312, 0.6242, 0.9787], ["B", 0.2273, 0.3727, 0.8837], ["B", 0.6785, 0.6935, 0.7165], ["O", 0.442, 0.161, 0.532], ["O", 0.2362, 0.3186, 0.843], ["O", 0.8124, 0.0282, 0.4418], ["B", 0.8308, 0.2289, 0.9094], ["O", 0.3422, 0.4882, 0.8186], ["B", 0.6994, 0.0471, 0.4524], ["O", 0.3607, 0.8405, 0.9901], ["B", 0.3244, 0.328, 0.7404], ["O", 0.9155, 0.4126, 0.4222], ["O", 0.9344, 0.2705, 0.897], ["B", 0.9585, 0.9678, 0.7489], ["O", 0.4646, 0.3165, 0.9576], ["O", 0.6149, 0.8465, 0.5083], ["O", 0.4419, 0.7084, 0.5956], ["O", 0.228, 0.6972, 0.8003], ["B", 0.7184, 0.3891, 0.8076], ["B", 0.8775, 0.7598, 0.4912], ["O", 0.2296, 0.9844, 0.9497], ["B", 0.3197, 0.545, 0.853], ["O", 0.174, 0.5783, 0.7345], ["O", 0.3097, 0.3124, 0.5221], ["O", 0.0571, 0.2703, 0.9512], ["O", 0.6471, 0.6159, 0.4287], ["B", 0.5399, 0.6731, 0.6642], ["O", 0.7171, 0.4296, 0.7309], ["P", 0.7302, 0.495, 0.5756], ["B", 0.527, 0.1127, 0.5536], ["O", 0.4742, 0.9052, 0.8701], ["O", 0.7286, 0.4668, 0.6189], ["B", 0.7118, 0.3188, 0.7448], ["B", 0.8369, 0.1195, 0.5595], ["B", 0.6609, 0.1243, 0.7164], ["B", 0.5317, 0.5665, 0.5404], ["O", 0.8092, 0.7635, 0.4596], ["O", 0.1142, 0.6036, 0.422], ["O", 0.9755, 0.6957, 0.4941], ["O", 0.1014, 0.1497, 0.4179], ["P", 0.2606, 0.3866, 0.8074], ["O", 0.5615, 0.7214, 0.9656], ["O", 0.8829, 0.9128, 0.7254], ["O", 0.7083, 0.8068, 0.7073], ["O", 0.9508, 0.8547, 0.8423], ["P", 0.2578, 0.0653, 0.6845], ["B", 0.6126, 0.9617, 0.5139], ["B", 0.3117, 0.9681, 0.9229], ["B", 0.7236, 0.3879, 0.8808], ["O", 0.2421, 0.3881, 0.7241], ["O", 0.1945, 0.1453, 0.712], ["B", 0.7257, 0.5212, 0.7559], ["B", 0.6524, 0.3442, 0.4701], ["B", 0.3926, 0.2628, 0.5434], ["B", 0.1026, 0.9857, 0.6395], ["O", 0.267, 0.6309, 0.6146], ["O", 0.4266, 0.3128, 0.5769], ["O", 0.3377, 0.7228, 0.5223], ["B", 0.5545, 0.7426, 0.6017], ["O", 0.6016, 0.7293, 0.6367], ["O", 0.3501, 0.6596, 0.8534], ["B", 0.8393, 0.0109, 0.934], ["O", 0.9404, 0.1759, 0.6521], ["O", 0.9189, 0.0085, 0.4988], ["O", 0.278, 0.9416, 0.8869], ["B", 0.1683, 0.5855, 0.6306], ["O", 0.5969, 0.4995, 0.5646], ["P", 0.3293, 0.3223, 0.9521], ["O", 0.2701, 0.4897, 0.8814], ["O", 0.5892, 0.6446, 0.6974], ["B", 0.1874, 0.8493, 0.6841], ["O", 0.1502, 0.5746, 0.6679], ["B", 0.9501, 0.1201, 0.6187], ["O", 0.0157, 0.0199, 0.6172], ["B", 0.0614, 0.7181, 0.5202], ["O", 0.6277, 0.0812, 0.4238], ["B", 0.523, 0.273, 0.5954], ["B", 0.5044, 0.9158, 0.9071], ["O", 0.2759, 0.2371, 0.9793], ["O", 0.4562, 0.9092, 0.4429], ["O", 0.7713, 0.3724, 0.5604], ["O", 0.7066, 0.2994, 0.7822], ["O", 0.1983, 0.7483, 0.7001], ["O", 0.1111, 0.3641, 0.8941], ["O", 0.7174, 0.0238, 0.7063], ["B", 0.6901, 0.3574, 0.6305], ["O", 0.7809, 0.1873, 0.5335], ["O", 0.2885, 0.4485, 0.9608], ["O", 0.9122, 0.347, 0.6861], ["O", 0.7297, 0.4998, 0.7938], ["O", 0.8013, 0.5911, 0.5634], ["B", 0.8715, 0.2701, 0.6611], ["O", 0.916, 0.9447, 0.9145], ["O", 0.738, 0.2891, 0.4507], ["O", 0.1521, 0.3793, 0.4889], ["B", 0.9795, 0.8696, 0.8057], ["O", 0.781, 0.9591, 0.9631], ["O", 0.2639, 0.9383, 0.6971], ["P", 0.3239, 0.8992, 0.4511], ["O", 0.9868, 0.8243, 0.9631], ["P", 0.7466, 0.914, 0.7313], ["B", 0.9097, 0.9934, 0.4614], ["B", 0.1173, 0.7234, 0.8093], ["B", 0.075, 0.5635, 0.5689], ["O", 0.9951, 0.7606, 0.9004], ["O", 0.5715, 0.1701, 0.5841], ["O", 0.3054, 0.3034, 0.91], ["B", 0.3773, 0.6583, 0.6236], ["O", 0.6539, 0.3315, 0.5084], ["O", 0.1442, 0.797, 0.5096], ["O", 0.5673, 0.0067, 0.5456], ["O", 0.2313, 0.5556, 0.5094], ["O", 0.0791, 0.4708, 0.5442], ["B", 0.8644, 0.9445, 0.526], ["O", 0.0784, 0.6949, 0.8447], ["B", 0.4475, 0.1756, 0.7074], ["O", 0.6916, 0.5134, 0.9568], ["B", 0.0353, 0.3016, 0.9142], ["B", 0.2602, 0.8026, 0.5105], ["O", 0.7339, 0.633, 0.7436], ["O", 0.3781, 0.115, 0.6799], ["B", 0.6193, 0.7576, 0.9343], ["O", 0.998, 0.9456, 0.442], ["O", 0.158, 0.4335, 0.7852], ["B", 0.3292, 0.6045, 0.5233], ["O", 0.7197, 0.358, 0.8438], ["O", 0.8168, 0.1228, 0.9252], ["O", 0.691, 0.6814, 0.9168], ["O", 0.5788, 0.6561, 0.5213], ["O", 0.7365, 0.299, 0.9058], ["O", 0.9466, 0.9661, 0.7866], ["O", 0.6031, 0.8645, 0.9188], ["O", 0.7182, 0.2249, 0.7211], ["O", 0.4191, 0.5369, 0.5349], ["O", 0.5758, 0.3329, 0.6235], ["B", 0.0049, 0.7696, 0.8627], ["O", 0.8993, 0.1665, 0.5878], ["O", 0.4128, 0.2774, 0.7201], ["B", 0.9647, 0.8426, 0.926], ["O", 0.039, 0.4296, 0.7291], ["O", 0.5652, 0.41, 0.4546], ["O", 0.2593, 0.9848, 0.4281], ["O", 0.1127, 0.8792, 0.6552], ["O", 0.7094, 0.5008, 0.8902], ["O", 0.3229, 0.8493, 0.8299], ["O", 0.0664, 0.6729, 0.5552], ["O", 0.5435, 0.1185, 0.716], ["O", 0.8715, 0.3811, 0.9794], ["O", 0.702, 0.9201, 0.7694], ["O", 0.1926, 0.0674, 0.6465], ["O", 0.3094, 0.9042, 0.4945], ["O", 0.6592, 0.033, 0.4874], ["O", 0.012, 0.2246, 0.7286], ["O", 0.8492, 0.8296, 0.5214], ["B", 0.154, 0.467, 0.5152], ["B", 0.1736, 0.6297, 0.7012], ["B", 0.0787, 0.1329, 0.7254], ["O", 0.0498, 0.0224, 0.7319], ["B", 0.6027, 0.7632, 0.535], ["B", 0.304, 0.7336, 0.8275], ["O", 0.7641, 0.2797, 0.6449], ["O", 0.0865, 0.5442, 0.6064], ["O", 0.427, 0.6394, 0.658], ["O", 0.2854, 0.7715, 0.4429], ["B", 0.2501, 0.313, 0.4887], ["O", 0.6241, 0.1385, 0.9787], ["B", 0.7371, 0.2959, 0.5332], ["O", 0.0502, 0.7926, 0.7868], ["O", 0.829, 0.0013, 0.5572], ["O", 0.4288, 0.9706, 0.9312], ["B", 0.9926, 0.336, 0.7144]]}, "structure_after_r2scan": {"lattice_angstrom": [[11.592, 0.0, 0.0], [0.0, 11.592, 0.0], [0.0, 0.0, 35.624]], "sites_fractional": [["Ge", 0.042, 0.0108, 0.4045], ["Ge", 0.2205, 0.2334, 0.4101], ["Ge", 0.0132, 0.4962, 0.3984], ["Ge", 0.208, 0.6979, 0.4036], ["Ge", 0.5081, 0.9849, 0.4087], ["Ge", 0.8045, 0.3052, 0.4089], ["Ge", 0.5565, 0.494, 0.4112], ["Ge", 0.7345, 0.7207, 0.4132], ["Ge", 0.1326, 0.3667, 0.3634], ["Sn", 0.3777, 0.1258, 0.3717], ["Ge", 0.135, 0.8659, 0.3654], ["Sn", 0.3844, 0.5977, 0.3728], ["Ge", 0.6524, 0.3766, 0.3643], ["Sn", 0.8753, 0.1199, 0.3719], ["Ge", 0.6262, 0.858, 0.3699], ["Sn", 0.8781, 0.6334, 0.3649], ["Ge", 0.9987, 0.2476, 0.3254], ["Ge", 0.2532, 0.9978, 0.3257], ["Ge", 0.0062, 0.761, 0.3233], ["Ge", 0.2508, 0.4931, 0.3246], ["Ge", 0.5088, 0.2557, 0.3274], ["Ge", 0.7423, 0.9937, 0.3279], ["Ge", 0.499, 0.744, 0.3278], ["Ge", 0.7521, 0.5042, 0.3223], ["Ge", 0.125, 0.125, 0.2861], ["Ge", 0.375, 0.375, 0.2861], ["Ge", 0.125, 0.625, 0.2861], ["Ge", 0.375, 0.875, 0.2861], ["Ge", 0.625, 0.125, 0.2861], ["Ge", 0.875, 0.375, 0.2861], ["Ge", 0.625, 0.625, 0.2861], ["Ge", 0.875, 0.875, 0.2861], ["Ge", 0.0041, 0.9959, 0.2467], ["Ge", 0.2459, 0.2541, 0.2467], ["Ge", 0.0041, 0.4959, 0.2467], ["Ge", 0.2459, 0.7541, 0.2467], ["Ge", 0.5041, 0.9959, 0.2467], ["Ge", 0.7459, 0.2541, 0.2467], ["Ge", 0.5041, 0.4959, 0.2467], ["Ge", 0.7459, 0.7541, 0.2467], ["Ge", 0.125, 0.375, 0.2047], ["Sn", 0.375, 0.125, 0.2047], ["Ge", 0.125, 0.875, 0.2047], ["Sn", 0.375, 0.625, 0.2047], ["Ge", 0.625, 0.375, 0.2047], ["Sn", 0.875, 0.125, 0.2047], ["Ge", 0.625, 0.875, 0.2047], ["Sn", 0.875, 0.625, 0.2047], ["Ge", 0.0041, 0.2541, 0.1627], ["Ge", 0.2459, 0.9959, 0.1627], ["Ge", 0.0041, 0.7541, 0.1627], ["Ge", 0.2459, 0.4959, 0.1627], ["Ge", 0.5041, 0.2541, 0.1627], ["Ge", 0.7459, 0.9959, 0.1627], ["Ge", 0.5041, 0.7541, 0.1627], ["Ge", 0.7459, 0.4959, 0.1627], ["Ge", 0.125, 0.125, 0.1234], ["Ge", 0.375, 0.375, 0.1234], ["Ge", 0.125, 0.625, 0.1234], ["Ge", 0.375, 0.875, 0.1234], ["Ge", 0.625, 0.125, 0.1234], ["Ge", 0.875, 0.375, 0.1234], ["Ge", 0.625, 0.625, 0.1234], ["Ge", 0.875, 0.875, 0.1234], ["Ge", 0.0062, 0.9943, 0.0824], ["Ge", 0.2402, 0.2589, 0.0823], ["Ge", 0.9932, 0.5061, 0.0839], ["Ge", 0.2512, 0.7495, 0.0862], ["Ge", 0.4883, 0.0134, 0.0845], ["Ge", 0.754, 0.2494, 0.0837], ["Ge", 0.5087, 0.4891, 0.0848], ["Ge", 0.7419, 0.7624, 0.0828], ["Ge", 0.1162, 0.3876, 0.0434], ["Sn", 0.3609, 0.1383, 0.0345], ["Ge", 0.1365, 0.8703, 0.0444], ["Sn", 0.3791, 0.6182, 0.0447], ["Ge", 0.6318, 0.3718, 0.0433], ["Sn", 0.8856, 0.1282, 0.0378], ["Ge", 0.6185, 0.8979, 0.046], ["Sn", 0.8682, 0.6361, 0.038], ["Ge", 0.9874, 0.2926, 0.9982], ["Ge", 0.275, 0.9601, 0.0002], ["Ge", 0.0384, 0.736, 0.0029], ["Ge", 0.222, 0.5238, 0.0033], ["Ge", 0.5251, 0.244, 0.0004], ["Ge", 0.7135, 0.0352, 0.0022], ["Ge", 0.4912, 0.7749, 0.0108], ["Ge", 0.7592, 0.4766, 0.0002], ["B", 0.1227, 0.4227, 0.7439], ["O", 0.3149, 0.2983, 0.7835], ["O", 0.2669, 0.2652, 0.457], ["O", 0.5495, 0.762, 0.5751], ["B", 0.6736, 0.5467, 0.9231], ["B", 0.3541, 0.8935, 0.8669], ["O", 0.1312, 0.63, 0.9822], ["B", 0.2223, 0.38, 0.8874], ["B", 0.6031, 0.6522, 0.7187], ["O", 0.4021, 0.1463, 0.5285], ["O", 0.2235, 0.3179, 0.8471], ["O", 0.808, 0.0361, 0.4468], ["B", 0.8283, 0.2451, 0.9163], ["O", 0.316, 0.4871, 0.8166], ["B", 0.6933, 0.0322, 0.4565], ["O", 0.3696, 0.8433, 0.9903], ["B", 0.2942, 0.2911, 0.7449], ["O", 0.9109, 0.4085, 0.4241], ["O", 0.9206, 0.3083, 0.9043], ["B", 0.8847, 0.9287, 0.7532], ["O", 0.4603, 0.3179, 0.9599], ["O", 0.5794, 0.8144, 0.511], ["O", 0.3688, 0.7038, 0.5989], ["O", 0.2175, 0.7126, 0.7993], ["B", 0.65, 0.3518, 0.8119], ["B", 0.851, 0.7568, 0.4891], ["O", 0.2283, 0.9889, 0.953], ["B", 0.3098, 0.5455, 0.8515], ["O", 0.1429, 0.5408, 0.7331], ["O", 0.2623, 0.2949, 0.5238], ["O", 0.0574, 0.2854, 0.9544], ["O", 0.6366, 0.6133, 0.4287], ["B", 0.4696, 0.6382, 0.6646], ["O", 0.6306, 0.3853, 0.7351], ["P", 0.6752, 0.4681, 0.581], ["B", 0.487, 0.0937, 0.549], ["O", 0.4641, 0.8729, 0.8788], ["O", 0.6686, 0.4369, 0.6241], ["B", 0.6296, 0.2753, 0.7502], ["B", 0.7814, 0.0997, 0.5639], ["B", 0.5923, 0.0807, 0.714], ["B", 0.4829, 0.5394, 0.5437], ["O", 0.7881, 0.7719, 0.4571], ["O", 0.1075, 0.5977, 0.4237], ["O", 0.9468, 0.6885, 0.4922], ["O", 0.0944, 0.1511, 0.4164], ["P", 0.2406, 0.3779, 0.8098], ["O", 0.569, 0.699, 0.9754], ["O", 0.8103, 0.8587, 0.7336], ["O", 0.6326, 0.7667, 0.7115], ["O", 0.9388, 0.855, 0.8494], ["P", 0.1788, 0.0381, 0.6889], ["B", 0.5854, 0.9307, 0.5128], ["B", 0.3087, 0.9772, 0.9255], ["B", 0.6847, 0.3677, 0.8836], ["O", 0.2097, 0.345, 0.7272], ["O", 0.1212, 0.109, 0.72], ["B", 0.6467, 0.4787, 0.7589], ["B", 0.6357, 0.3413, 0.4692], ["B", 0.3472, 0.2417, 0.5428], ["B", 0.0169, 0.958, 0.6466], ["O", 0.1943, 0.6211, 0.6159], ["O", 0.3767, 0.2815, 0.5784], ["O", 0.3033, 0.7035, 0.522], ["B", 0.4856, 0.7214, 0.6038], ["O", 0.5339, 0.6947, 0.6379], ["O", 0.3446, 0.6582, 0.8503], ["B", 0.849, 0.0266, 0.9391], ["O", 0.8719, 0.1565, 0.6612], ["O", 0.9029, 0.0, 0.5049], ["O", 0.2751, 0.948, 0.8896], ["B", 0.0996, 0.5644, 0.6308], ["O", 0.5427, 0.472, 0.5693], ["P", 0.3246, 0.3282, 0.9553], ["O", 0.2722, 0.4931, 0.8822], ["O", 0.5164, 0.6056, 0.6979], ["B", 0.1181, 0.8189, 0.6866], ["O", 0.0866, 0.5445, 0.6681], ["B", 0.8685, 0.0974, 0.6279], ["O", 0.9254, 0.9921, 0.6267], ["B", 0.0269, 0.7065, 0.5203], ["O", 0.6147, 0.0722, 0.4311], ["B", 0.4749, 0.2418, 0.5954], ["B", 0.4944, 0.9047, 0.9146], ["O", 0.2696, 0.2473, 0.9828], ["O", 0.4395, 0.9073, 0.4486], ["O", 0.7186, 0.3479, 0.5656], ["O", 0.631, 0.2598, 0.7879], ["O", 0.138, 0.7166, 0.7009], ["O", 0.1061, 0.382, 0.8979], ["O", 0.6589, 0.9821, 0.7104], ["B", 0.6295, 0.3293, 0.6364], ["O", 0.7389, 0.1694, 0.5358], ["O", 0.2907, 0.4571, 0.9634], ["O", 0.8497, 0.3198, 0.6996], ["O", 0.659, 0.4611, 0.7968], ["O", 0.7458, 0.5674, 0.5717], ["B", 0.8062, 0.2501, 0.6727], ["O", 0.9322, 0.9646, 0.9209], ["O", 0.7297, 0.2935, 0.4525], ["O", 0.1128, 0.3667, 0.4884], ["B", 0.9484, 0.8593, 0.8115], ["O", 0.777, 0.9674, 0.9628], ["O", 0.1927, 0.91, 0.6996], ["P", 0.3066, 0.891, 0.4541], ["O", 0.9874, 0.8387, 0.97], ["P", 0.6744, 0.8712, 0.736], ["B", 0.9033, 0.9977, 0.4668], ["B", 0.1112, 0.7384, 0.8127], ["B", 0.0192, 0.5471, 0.5677], ["O", 0.0132, 0.7805, 0.9073], ["O", 0.5292, 0.1454, 0.5812], ["O", 0.2979, 0.3097, 0.9131], ["B", 0.3052, 0.6435, 0.6249], ["O", 0.6258, 0.3209, 0.5076], ["O", 0.1134, 0.7854, 0.5134], ["O", 0.5263, 0.9891, 0.5394], ["O", 0.1842, 0.5428, 0.5122], ["O", 0.0275, 0.4552, 0.5429], ["B", 0.8347, 0.9335, 0.5275], ["O", 0.0918, 0.7196, 0.8504], ["B", 0.3873, 0.134, 0.7035], ["O", 0.6908, 0.4955, 0.9567], ["B", 0.029, 0.3237, 0.919], ["B", 0.2292, 0.7886, 0.5113], ["O", 0.6548, 0.59, 0.746], ["O", 0.2943, 0.0933, 0.6806], ["B", 0.605, 0.7389, 0.9414], ["O", 0.998, 0.958, 0.449], ["O", 0.1332, 0.4107, 0.7873], ["B", 0.2851, 0.5871, 0.5246], ["O", 0.6621, 0.3261, 0.8483], ["O", 0.8403, 0.1429, 0.935], ["O", 0.6602, 0.6642, 0.9179], ["O", 0.5352, 0.6259, 0.525], ["O", 0.7211, 0.2873, 0.909], ["O", 0.8831, 0.9341, 0.7911], ["O", 0.5839, 0.8522, 0.932], ["O", 0.6354, 0.179, 0.7279], ["O", 0.3687, 0.516, 0.5391], ["O", 0.5209, 0.2943, 0.6263], ["B", 0.0129, 0.7855, 0.8695], ["O", 0.8139, 0.1445, 0.598], ["O", 0.3747, 0.2209, 0.7274], ["B", 0.9763, 0.8609, 0.9327], ["O", 0.0077, 0.3908, 0.7334], ["O", 0.5504, 0.407, 0.4531], ["O", 0.2429, 0.9772, 0.4314], ["O", 0.0354, 0.8499, 0.6605], ["O", 0.6652, 0.4813, 0.891], ["O", 0.3179, 0.8532, 0.8329], ["O", 0.0184, 0.6576, 0.555], ["O", 0.4838, 0.072, 0.6987], ["O", 0.8678, 0.3795, 0.9853], ["O", 0.6218, 0.8822, 0.7728], ["O", 0.1038, 0.0434, 0.6531], ["O", 0.2818, 0.8908, 0.4974], ["O", 0.6606, 0.9856, 0.4895], ["O", 0.9463, 0.1937, 0.7409], ["O", 0.8214, 0.8192, 0.5209], ["B", 0.1073, 0.4522, 0.515], ["B", 0.1226, 0.5959, 0.7008], ["B", 0.0043, 0.0991, 0.7324], ["O", 0.9631, 0.9902, 0.7324], ["B", 0.5535, 0.7354, 0.5375], ["B", 0.2981, 0.7388, 0.827], ["O", 0.698, 0.264, 0.6581], ["O", 0.0204, 0.5249, 0.6056], ["O", 0.3558, 0.6097, 0.658], ["O", 0.274, 0.7629, 0.445], ["B", 0.2145, 0.3053, 0.4883], ["O", 0.6215, 0.1408, 0.9815], ["B", 0.6964, 0.279, 0.5349], ["O", 0.0282, 0.7939, 0.7918], ["O", 0.7892, 0.9835, 0.5589], ["O", 0.4259, 0.9834, 0.9334], ["B", 0.9403, 0.304, 0.7244]]}, "definitions": "The barrier for holes is the channel's valence edge less the insulator's, and that for electrons is the insulator's conduction edge less the channel's. By our own rule, the glass's valence edge passes over one filled level for every 20 anions, which in oxides usually puts it 0.2 to 0.7 eV under the highest, and with nitrogen can put it further. Its conduction edge passes over up to as many empty levels that are spread over fewer than ten atoms.", "notes_on_the_results": {"caveats": ["The channel has next to no gap in this calculation, and any that the real one has would lower the barrier for electrons."]}, "run_times": ["r²SCAN and HSE06 on the channel's crystal in our DFT code (8 atoms): 55 s on 16 vCPUs (Intel Xeon).", "melt, quench and vibrations of the glass with PET-MAD, 6 runs (130 atoms): 2,866 to 3,003 s each on 4 vCPUs (AMD EPYC).", "r²SCAN relaxation of the glass in our DFT code, with no result: 2,467 s on 16 vCPUs (Intel Xeon).", "r²SCAN relaxation of the glass in our DFT code, 5 runs (130 atoms): 525 to 730 s each on 16 vCPUs (AMD EPYC, Intel Xeon).", "levels of the glass in our DFT code, once with HSE06 and twice with dielectric-dependent PBE0, 5 runs (130 atoms): 299 to 601 s each on 16 vCPUs (AMD EPYC, Intel Xeon).", "melt and quench of the insulator on the channel with PET-MAD, 10 runs (265 atoms): 788 to 1,623 s each on 16 vCPUs (AMD EPYC, Intel Xeon).", "r²SCAN relaxation of the stack in our DFT code, 10 runs (265 atoms): 367 to 984 s each on 16 vCPUs (AMD EPYC, Intel Xeon)."]}